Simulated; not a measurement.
{"about": "The threshold displacement energy is the least kinetic energy that one atom of a crystal has to be given for a defect to be left behind. It decides which ions and electrons damage the crystal in plasma etching, ion implantation and electron microscopy, and it depends strongly on the direction of the kick.", "case": "In, bonded to 4 P, in InP (zinc blende structure), kicked in one direction (random direction 4, along [0.34 0.92 −1], 49° from pointing at a bonded neighbour)", "series": ["Displacing In, bonded to 4 P, in InP (zinc blende structure), as the kick's direction (indexed in cubic axes) changes", "Displacing an atom A, bonded to 4 X, in crystals AX of the zinc blende structure, with the kick's direction fixed (random direction 4, along [0.34 0.92 −1], 49° from pointing at a bonded neighbour), as the crystal changes"], "method": "Born–Oppenheimer molecular dynamics in r²SCAN, in VASP (plane waves to 300 eV, the PAW files In_d_GW, P, one mean-value k-point, no spin, and Gaussian smearing of 0.1 eV), in a cell of 144 atoms at the lattice constants of r²SCAN. One atom of the relaxed crystal is given the kick, and our own velocity Verlet integrator moves the atoms on VASP's forces. Friction on the half of the atoms that lie farthest from the kick stands in for the rest of the crystal. A trajectory ends once every atom is back on a site of its own element, though not necessarily its first one, or once the damage has stopped changing. What is left is then relaxed, and counts as damage if an atom is still out of place and the cell lies over 0.5 eV above the perfect one. The kick is raised in strides of 20%, or more while no atom gets far, and the first stride that leaves damage is halved. Where an atom first went over 1.8 bonds and came back, at under two thirds of the threshold, the kicks 9.5% on either side are tried too.", "limits": "The nuclei are classical and start at rest, with no thermal or zero-point motion, which would blur the threshold. The electrons stay in their lowest state without spin, so excited states and doping play no part. The cell as a whole is neutral, though a vacancy and an interstitial in it can take opposite charges. Damage counts as lasting if it's still there at the end, however small the barrier to its healing, so much of it may not survive at room temperature. A stronger kick doesn't always leave more damage, and a narrow window of damage can be missed between the kicks that were tried, or below them.", "tests_of_the_method": "The cell's size, the friction and the rules for ending a trajectory were tested without DFT, on 180 thresholds in eight classical models of Si, diamond, SiC, GaN, CdTe, quartz and MgO, against longer runs in cells of about 4,000 atoms with no friction, and with the damage relaxed in both. Of the thresholds for any damage, 60% were the same and 86% within 20%, but 8% differed by over a factor of 1.5, and those for a vacancy and an interstitial did about as well. In the same models a search in steps of 9.5% found a lower window of damage in a tenth of the cases, a median 30% lower. The PAW files' errors at short range are from two free atoms' energy in r²SCAN, in VASP at 400 eV, less that with all electrons, in PySCF. Of 24 relaxed vacancy–interstitial pairs that were drawn at random (in Al2O3, AlN, GaAs, Ge, MgO, Si3N4, SiC, SiGe, SiO2), and run for 0.5 ps at about 250 K, 24 lasted. ", "lab_check": "In tetrahedral semiconductors this method passed its check against measurements. It sets r²SCAN's least threshold for a vacancy and an interstitial, over 10 to 16 directions, against one study's least threshold for each atom, as measured by irradiation with electrons: Si in Si, 10.4 against 12.9 eV (−19%, Loferski and Rappaport, Phys. Rev. 111, 432 (1958)); Ge in Ge, 9.52 against 14.5 eV (−34%, Loferski and Rappaport, Phys. Rev. 111, 432 (1958)); C in diamond, 31.1 against 35 eV (−11%, Phys. Rev. B 14, 3690 (1976)); C in SiC (3C), 18 against 21 eV (−14%, Limoge, C. R. Physique 9, 370 (2008)); As in GaAs, 10.4 against 10 eV (+4%, Barry et al., IEEE Trans. Nucl. Sci. 37, 1726 (1990)); P in InP, 10.4 against 8 eV (+30%, Massarani and Bourgoin, Phys. Rev. B 34, 2470 (1986)); Ga in GaN, 23.7 against 19 eV (+25%, IEEE Trans. Nucl. Sci. (2002)). The median error is 19%, against a pass mark of 25%. Of the 13 pairs whose measured values differ by a factor of 1.5 or more, 11 are in the right order, against a mark of 80%, and the error in their log ratios is 32% of those ratios' size, against a mark of 50%. Our rule for an empty site was changed after InP's first results had been seen. That is 7 of the 14 atoms that were planned, and the rest were left out for their cost and their little use in chips. Indium in InP wasn't among them, as its two measurements disagree (3 to 4 eV, and 6.7), but our 10.4 eV is at least 55% over both, and with 6.7 the pairs' order would just miss its mark. Our damage may be among any element and has to last only a picosecond or less, whereas a measurement is put down to one element, and sees only defects that last far longer.", "crystal_in_r²SCAN": {"name": "InP (zinc blende structure)", "axes_in_which_directions_are_indexed_Å": {"a": [5.902, 0.0, 0.0], "b": [0.0, 5.902, 0.0], "c": [0.0, 0.0, 5.902]}, "volume_per_atom_Å³": 25.7, "masses_Da": {"In": 114.82, "P": 30.97}, "shortest_distance_between_the_supercell's_images_Å": 17.2, "the_struck_atom's_bonds_Å": {"P": [2.56, 2.56, 2.56, 2.56]}, "the_struck_atom's_Bader_charge": 0.93, "mean_Bader_charges": {"In": 0.93, "P": -0.93}}, "direction": {"name": "random direction 4, along [0.34 0.92 −1], 49° from pointing at a bonded neighbour", "unit_vector": [0.245, 0.656, -0.714], "atoms_near_its_line": [{"element": "P", "ahead_Å": 0.27, "aside_Å": 2.54}, {"element": "P", "ahead_Å": 0.45, "aside_Å": 2.52}, {"element": "P", "ahead_Å": 1.66, "aside_Å": 1.94}, {"element": "In", "ahead_Å": 4.04, "aside_Å": 1.04}, {"element": "P", "ahead_Å": 4.32, "aside_Å": 2.3}, {"element": "P", "ahead_Å": 4.49, "aside_Å": 1.95}]}, "threshold_displacement_energy_in_r²SCAN": {"for_any_lasting_damage": {"eV": 13.7, "between_eV": [13.1, 14.3]}, "for_a_vacancy_and_an_interstitial": {"eV": 13.7, "between_eV": [13.1, 14.3]}, "about": "Each is the middle of the two kicks that it lies between. The second needs an empty site: one that is left over when as many sites as possible are each given an atom of their own, within 0.8 of their shortest bond, or 0.65 for an atom of another element that has a nearer site. The second is usually sought up to three times the first, or 153 eV. The first also counts switched bonds and swapped atoms, if they cost over 0.5 eV. Either counts damage among any of the crystal's elements, and not only the struck one."}, "kicks_tried_in_r²SCAN": [{"kick_eV": 6.91, "outcome": "no damage: the crystal healed", "farthest_move_of_the_struck_atom_Å": 2.43, "most_kinetic_energy_of_another_atom_eV": 0.8, "fs": 405, "steps": 83, "drift_in_energy_as_percent_of_the_kick": 4.6}, {"kick_eV": 8.29, "outcome": "no damage: the crystal healed", "farthest_move_of_the_struck_atom_Å": 2.68, "most_kinetic_energy_of_another_atom_eV": 1.2, "fs": 452, "steps": 94, "drift_in_energy_as_percent_of_the_kick": 4.8}, {"kick_eV": 9.95, "outcome": "no damage: the crystal healed", "farthest_move_of_the_struck_atom_Å": 2.99, "most_kinetic_energy_of_another_atom_eV": 1.4, "fs": 489, "steps": 104, "drift_in_energy_as_percent_of_the_kick": 4.8}, {"kick_eV": 11.9, "outcome": "no damage: the crystal healed", "farthest_move_of_the_struck_atom_Å": 3.47, "most_kinetic_energy_of_another_atom_eV": 1.7, "fs": 538, "steps": 119, "drift_in_energy_as_percent_of_the_kick": 2.3}, {"kick_eV": 13.1, "outcome": "no damage: the crystal healed", "farthest_move_of_the_struck_atom_Å": 3.99, "most_kinetic_energy_of_another_atom_eV": 1.9, "fs": 679, "steps": 143, "drift_in_energy_as_percent_of_the_kick": -0.5}, {"kick_eV": 14.3, "outcome": "damage (empty sites: 1 In; atoms between sites or sharing one: 1 In)", "farthest_move_of_the_struck_atom_Å": 5.4, "most_kinetic_energy_of_another_atom_eV": 2.2, "stored_energy_eV": 5.48, "fs": 728, "steps": 154, "drift_in_energy_as_percent_of_the_kick": 2.5}], "course_of_the_weakest_damaging_kick_in_r²SCAN": {"kick_eV": 14.3, "columns": ["fs", "the struck atom's distance from its site, Å", "its kinetic energy, eV", "the cell's potential energy, eV"], "rows": [[7.5, 0.37, 13.83, 0.47], [9.83, 0.48, 13.54, 0.76], [14.58, 0.7, 12.81, 1.39], [21.98, 1.04, 11.61, 2.2], [35.14, 1.59, 9.78, 3.42], [49.75, 2.14, 7.23, 5.81], [76.85, 2.87, 3.11, 7.68], [113.93, 3.46, 1.47, 8.81], [169.98, 4.06, 0.51, 10.71], [248.25, 4.54, 0.2, 10.49], [374.22, 4.68, 0.2, 8.65], [560.76, 5.35, 0.1, 9.21]], "highest_potential_energy": {"eV": 11.04, "as_percent_of_the_kick": 77, "fs": 190.9, "the_struck_atom's_distance_from_its_site_Å": 4.23}, "most_kinetic_energy_of_another_atom": {"element": "In", "eV": 2.19, "fs": 81.8}, "closest_approaches_Å": {"In–In": 2.28, "In–P": 2.18, "P–P": 3.03}, "error_of_the_PAW_files_for_two_free_atoms_that_close_as_percent_of_the_kick": {"In–In": -0.2, "In–P": -0.2}}, "what_it_leaves_in_r²SCAN": {"kick_eV": 14.3, "the_struck_atom_ends": "between sites, 5.0 Å from its start", "empty_sites": [{"element": "In", "from_the_struck_atom's_site_Å": 0.0}], "atoms_out_of_place": 1, "those_atoms": [{"atom": "the struck In (number 0)", "moved_Å": 4.96, "nearest_site": "P", "from_that_site_Å": 2.51, "from_the_nearest_empty_site_or_its_periodic_image_Å": 4.96, "neighbours_Å": [["P", 2.54], ["P", 2.54], ["P", 2.54], ["P", 2.62], ["In", 3.2], ["In", 3.2], ["In", 3.21], ["In", 3.21]]}], "atoms_that_took_a_like_atom's_site": 0, "stored_energy_eV": 5.48, "stored_as_percent_of_the_kick": 38}, "energies_by_method": {"about": "Single points in VASP, without spin, on the r²SCAN structures from the kick of 14.3 eV, each less the perfect cell's energy in the same method. They show how far the methods agree on the energies behind the threshold, and aren't thresholds themselves.", "potential_energy_of_its_highest_frame": {"r²SCAN": {"eV": 11.04}, "PBEsol": {"eV": 9.86, "percent_over_r²SCAN": -10.7}, "RPBE": {"eV": 9.96, "percent_over_r²SCAN": -9.8}, "HSE06": {"eV": 11.28, "percent_over_r²SCAN": 2.2}, "with_other_settings": {"r²SCAN on four k-points": {"eV": 11.04, "percent_over_r²SCAN": 0.0}, "r²SCAN at 500 eV, with the PAW files In_d_GW, P_h": {"eV": 11.08, "percent_over_r²SCAN": 0.4}}, "the_methods_agree_on_its_sign": true}, "energy_stored_in_the_relaxed_damage": {"r²SCAN": {"eV": 5.48}, "PBEsol": {"eV": 4.84, "percent_over_r²SCAN": -11.7}, "RPBE": {"eV": 4.85, "percent_over_r²SCAN": -11.4}, "HSE06": {"eV": 5.64, "percent_over_r²SCAN": 3.0}, "with_other_settings": {"r²SCAN on four k-points": {"eV": 5.49, "percent_over_r²SCAN": 0.2}, "r²SCAN at 500 eV, with the PAW files In_d_GW, P_h": {"eV": 5.56, "percent_over_r²SCAN": 1.5}}, "the_methods_agree_on_its_sign": true}, "spin": "In r²SCAN, a start from parallel moments on the atoms around the damage finds no lower state with spin."}, "projectiles_from_r²SCAN's_threshold_for_any_damage": {"about": "The least energy with which each could hand a free atom of this element 13.7 eV, in one head-on collision. These aren't a real ion's thresholds: it loses energy on its way in and pushes on several atoms at once, but in a compound can hand on more by way of another element's atom.", "ions_eV": {"H": 397.0, "He": 105.0, "B": 43.6, "F": 28.1, "Ar": 17.9, "As": 14.3, "Xe": 13.8}, "electron_keV": 486.0}, "structures": {"about": "Lengths are in Å, positions are Cartesian, and atoms are counted from 0.", "primitive_cell": {"symbols": ["In", "P"], "cell": [[0.0, 2.951, 2.951], [2.951, 0.0, 2.951], [2.951, 2.951, 0.0]], "positions": [[5.9021, 2.951, 2.951], [1.4755, 1.4755, 1.4755]]}, "struck_atom_of_the_primitive_cell": 0, "supercell_in_primitive_vectors": [[-5, 2, 2], [-2, 5, -1], [2, 1, -5]], "struck_atom_of_the_supercell": {"number": 0, "starts_at": [20.657, -8.853, 0.0]}, "supercell_after_the_kick_of_14.3_eV": {"symbols": ["In", "P", "In", "P", "In", "P", "In", "P", "In", "P", "In", "P", "In", "P", "In", "P", "In", "P", "In", "P", "In", "P", "In", "P", "In", "P", "In", "P", "In", "P", "In", "P", "In", "P", "In", "P", "In", "P", "In", "P", "In", "P", "In", "P", "In", "P", "In", "P", "In", "P", "In", "P", "In", "P", "In", "P", "In", "P", "In", "P", "In", "P", "In", "P", "In", "P", "In", "P", "In", "P", "In", "P", "In", "P", "In", "P", "In", "P", "In", "P", "In", "P", "In", "P", "In", "P", "In", "P", "In", "P", "In", "P", "In", "P", "In", "P", "In", "P", "In", "P", "In", "P", "In", "P", "In", "P", "In", "P", "In", "P", "In", "P", "In", "P", "In", "P", "In", "P", "In", "P", "In", "P", "In", "P", "In", "P", "In", "P", "In", "P", "In", "P", "In", "P", "In", "P", "In", "P", "In", "P", "In", "P", "In", "P"], "cell": [[11.8041, -8.8531, -8.8531], [11.8041, -8.8531, 8.8531], [-11.8041, -8.8531, 8.8531]], "positions": [[23.52, -5.99, -2.86], [16.25, -10.34, -1.45], [20.57, -11.72, 2.86], [16.24, -13.29, 1.47], [20.66, -14.74, 5.89], [16.27, -16.27, 4.4], [23.59, -11.79, 5.87], [19.2, -13.27, 4.41], [20.66, -17.71, 8.85], [16.22, -19.19, 7.36], [14.76, -5.91, -2.95], [10.33, -7.38, -4.43], [14.78, -8.86, 0.01], [10.32, -10.33, -1.49], [17.76, -6.01, -0.07], [13.29, -7.39, -1.46], [14.81, -11.76, 2.91], [10.29, -13.26, 1.44], [17.79, -8.95, 2.86], [13.26, -10.34, 1.48], [14.93, -14.8, 5.95], [10.3, -16.26, 4.43], [17.73, -11.8, 5.89], [13.23, -13.33, 4.48], [20.66, -8.86, 5.87], [16.24, -10.33, 4.44], [14.8, -17.82, 8.97], [10.11, -19.01, 7.59], [17.73, -14.76, 8.87], [13.28, -16.26, 7.41], [20.65, -11.81, 8.85], [16.27, -13.25, 7.41], [14.71, -20.66, 11.8], [10.32, -22.11, 10.34], [11.8, -5.91, -0.01], [7.38, -7.37, -1.48], [8.83, -11.8, 2.95], [4.4, -13.27, 1.47], [11.81, -8.82, 2.94], [7.36, -10.32, 1.47], [14.77, -5.93, 2.93], [10.32, -7.37, 1.47], [8.52, -14.83, 5.98], [4.43, -16.25, 4.45], [11.77, -11.63, 5.95], [7.33, -13.25, 4.4], [14.77, -8.83, 5.89], [10.29, -10.29, 4.4], [17.72, -5.93, 5.87], [13.28, -7.37, 4.43], [11.73, -14.83, 9.2], [7.54, -16.45, 7.59], [14.76, -11.8, 8.88], [10.3, -13.28, 7.41], [17.7, -8.86, 8.85], [13.31, -10.28, 7.41], [11.69, -17.63, 11.75], [7.54, -19.01, 10.16], [14.75, -14.76, 11.86], [10.11, -16.45, 10.16], [5.89, -8.85, 2.97], [1.4, -10.35, 1.49], [8.86, -5.89, 2.97], [4.42, -7.36, 1.49], [11.79, -3.0, 2.96], [7.38, -4.42, 1.5], [5.85, -11.81, 5.91], [1.47, -13.29, 4.44], [8.84, -8.82, 5.92], [4.4, -10.32, 4.42], [11.81, -5.89, 5.9], [7.36, -7.36, 4.43], [8.74, -11.75, 8.97], [4.43, -13.3, 7.4], [11.79, -8.82, 8.87], [7.37, -10.33, 7.36], [14.73, -5.9, 8.85], [10.33, -7.36, 7.38], [8.92, -14.87, 11.74], [4.45, -16.25, 10.34], [11.79, -11.81, 11.85], [7.36, -13.35, 10.35], [14.75, -8.85, 11.82], [10.34, -10.33, 10.34], [11.8, -14.75, 14.75], [7.37, -16.26, 13.26], [5.9, -2.94, 2.99], [1.5, -4.4, 1.52], [8.74, -0.12, 2.9], [4.43, -1.47, 1.49], [2.93, -8.85, 5.9], [-1.49, -10.34, 4.4], [5.92, -5.87, 5.93], [1.45, -7.39, 4.42], [8.92, -2.89, 6.02], [4.43, -4.42, 4.45], [2.95, -11.82, 8.85], [-1.47, -13.28, 7.37], [5.9, -8.85, 8.86], [1.47, -10.35, 7.37], [8.85, -5.87, 8.86], [4.43, -7.38, 7.37], [11.69, -2.89, 8.78], [7.37, -4.4, 7.4], [5.91, -11.84, 11.8], [1.47, -13.3, 10.32], [8.85, -8.85, 11.81], [4.43, -10.35, 10.32], [11.78, -5.87, 11.79], [7.39, -7.38, 10.32], [8.86, -11.82, 14.75], [4.43, -13.3, 13.28], [11.81, -8.84, 14.76], [7.38, -10.35, 13.27], [8.83, -14.77, 17.67], [4.43, -16.22, 16.24], [5.85, 2.95, 2.95], [1.47, 1.48, 1.49], [2.97, -2.93, 5.93], [-1.5, -4.46, 4.42], [5.96, 0.07, 6.01], [1.48, -1.47, 4.44], [-0.01, -8.87, 8.82], [-4.42, -10.32, 7.38], [2.97, -5.89, 8.83], [-1.48, -7.38, 7.37], [5.99, -2.86, 8.95], [1.48, -4.43, 7.37], [2.96, -8.87, 11.8], [-1.47, -10.34, 10.33], [5.93, -5.89, 11.8], [1.51, -7.41, 10.29], [2.95, -11.85, 14.76], [-1.5, -13.27, 13.31], [5.93, -8.87, 14.76], [1.5, -10.38, 13.25], [5.89, -11.82, 17.71], [1.45, -13.27, 16.25], [0.0, -2.94, 8.82], [-4.44, -4.43, 7.37], [-0.04, -5.94, 11.63], [-4.44, -7.36, 10.34], [-0.08, -9.19, 14.83], [-4.45, -10.34, 13.35]]}}, "run_times": ["r²SCAN relaxation of the crystal's own cell in VASP (2 atoms): 157 s on 16 vCPUs (AMD EPYC).", "r²SCAN relaxation in VASP (144 atoms): 1,391 s on 32 vCPUs (AMD EPYC).", "a leg of a r²SCAN trajectory in VASP, 15 runs (144 atoms): 1,849 to 7,457 s each on 32 vCPUs (AMD EPYC, Intel Xeon).", "r²SCAN relaxation after a trajectory, in VASP (144 atoms): 2,527 s on 32 vCPUs (AMD EPYC).", "single points in VASP (r²SCAN, PBEsol, RPBE), 3 runs (144 atoms): 599 to 1,194 s each on 32 vCPUs (AMD EPYC).", "single point in VASP (r²SCAN), 7 runs (144 atoms): 844 to 2,748 s each on 32 vCPUs (AMD EPYC, Intel Xeon).", "single points in VASP (r²SCAN, HSE06), 3 runs (144 atoms): 11,129 to 17,129 s each on 32 vCPUs (AMD EPYC).", "r²SCAN single point in VASP, with Bader's charges by critic2 (144 atoms): 715 s on 32 vCPUs (AMD EPYC)."]}